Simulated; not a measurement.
{"material": "amorphous Ga₇₈Sn₂₂ oxide", "family": "amorphous oxide semiconductors", "design": {"base": "Ga", "second": "Sn", "second_percent": 22, "third": null, "third_percent": 0, "fourth": null, "fourth_percent": 0}, "nominal_atomic_percent": {"Ga": 29.89, "O": 61.69, "Sn": 8.43}, "method": "One cell of this glass, which learned potentials quenched from the melt and DFT then relaxed. One cell's values scatter about the glass's. Springs kept the hot anions from pairing. So fast a quench leaves more disorder than a real glass has, and the composition may really crystallise or unmix. VASP then calculated the cells in r²SCAN+rVV10 at one k-point, without spin. A cell counts as relaxed if no force is over 0.15 eV/Å. A learned potential proposes how the ions follow a strain or a field, and directions in which it slides are pinned. That can leave one cell's modulus a fifth too high. The moduli are Voigt's averages, an upper bound. Neighbours are counted within 1.32 times the cation's usual distance to its three nearest anions, and their means are over the cations. The mean bond length averages each kind of bond's median. The formation energy is from the elements' crystals and molecules, whose runs had their own cutoff and k-meshes, with no correction. The electrons' responses are plain r²SCAN's. The spectrum is of independent electrons on a finer mesh, with the empty bands raised by HSE06's shift. Tauc's line is fitted where α is 30,000 to 200,000 per cm, and no gap is given where it ends well below the cells' lowest transitions. The index is at 633 nm, from ε∞ in a finite field, with that spectrum's dispersion.", "check_against_measurements": {"summary": "Against measurements on dense films and bulk glasses of oxides and oxynitrides, this method's mean error, and its root-mean-square error in a change, were: density 1% low and 5% (45 cases); Young's modulus 18% low and 21% (29 cases); index 1% high and 3% (34 cases); dielectric constant κ 3% low and 37% (76 cases); Tauc gap 13% low and 23% (31 cases, and 1 with no value). Over amorphous materials of all sorts, they were 1% high and 2% for 50 bond lengths, and 1% high and 13% for 53 coordination numbers. No formation energy or thermal conductivity was compared.", "properties": {"density": {"bar": "met", "least_change_taken_as_resolved": "12%"}, "Young's modulus": {"bar": "missed, with an error in a change of 21% (23% among films), against a bar of 11% and 64% for predicting no change", "least_change_taken_as_resolved": "26%"}, "refractive index": {"bar": "missed, with an error in a change of 4.1% among films, against a bar of 3.5% and 19% for predicting no change", "least_change_taken_as_resolved": "7%"}, "dielectric constant κ": {"bar": "missed, with an error in a change of 37% (45% among films), against a bar of 15% and 90% for predicting no change", "least_change_taken_as_resolved": "57%"}, "mean bond length": {"bar": "missed, with an error in a change of 2.7% among films, against a bar of 2% and 22% for predicting no change", "least_change_taken_as_resolved": "4%"}, "mean coordination number": {"bar": "missed, with an error in a change of 13% (15% among films), against a bar of 10% and 69% for predicting no change", "least_change_taken_as_resolved": "17%"}}}, "atoms_in_the_cell": {"Ga": 30, "O": 61, "Sn": 8}, "density_g_per_cm3": 5.554, "youngs_modulus_gpa": 121.573, "mean_coordination": 4.842, "mean_bond_length_angstrom": 1.939, "formation_energy_ev_per_atom": -1.926, "static_dielectric_constant": 13.765, "refractive_index": 1.944, "bulk_modulus_gpa": 93.499, "shear_modulus_gpa": 47.368, "electronic_dielectric_constant": 3.644, "hse06_gap_between_levels_at_gamma_ev": 3.12, "failures": [], "structure_from_the_learned_potential": {"cubic_cell_side_angstrom": 10.65, "positions_angstrom": {"Ga": [[2.754, 1.19, 5.094], [5.247, 3.808, 9.377], [5.268, 1.877, 1.107], [10.468, 1.226, 1.729], [0.029, 6.997, 4.434], [1.61, 3.902, 8.333], [0.298, 2.06, 6.238], [5.768, 5.833, 0.731], [5.32, 7.068, 3.912], [4.371, 9.977, 2.828], [7.437, 0.043, 8.261], [9.496, 8.155, 7.281], [8.36, 1.911, 4.295], [10.03, 9.769, 9.788], [7.584, 3.591, 1.445], [0.203, 6.462, 9.909], [7.758, 3.303, 7.15], [6.579, 8.245, 9.286], [2.469, 2.7, 2.325], [10.568, 10.202, 4.23], [0.39, 4.149, 1.057], [3.705, 6.56, 8.579], [9.729, 5.32, 7.187], [4.334, 9.771, 7.488], [5.18, 4.652, 6.328], [1.868, 9.003, 8.584], [2.172, 4.717, 5.553], [5.79, 1.145, 6.11], [2.632, 8.677, 5.075], [4.871, 3.433, 3.847]], "O": [[0.908, 8.572, 4.429], [9.329, 0.764, 3.266], [2.003, 7.197, 9.164], [6.943, 0.693, 4.643], [7.214, 1.837, 0.862], [3.311, 1.565, 1.109], [2.264, 4.433, 1.58], [9.416, 0.116, 0.641], [5.688, 0.284, 2.016], [8.09, 3.502, 3.368], [6.941, 7.225, 0.11], [8.28, 4.778, 6.045], [3.586, 2.007, 3.618], [4.714, 6.388, 2.192], [8.022, 8.798, 8.182], [5.53, 3.381, 2.177], [3.106, 10.182, 4.151], [9.433, 3.078, 0.697], [1.452, 7.172, 1.849], [9.877, 8.103, 0.082], [9.316, 6.613, 3.31], [6.174, 4.293, 7.808], [3.203, 10.402, 8.865], [9.075, 3.789, 8.338], [7.355, 5.616, 2.095], [3.426, 4.56, 4.128], [0.823, 10.43, 2.489], [7.914, 8.942, 2.297], [6.951, 1.699, 7.502], [4.986, 2.025, 9.912], [2.877, 8.717, 6.894], [5.489, 8.978, 3.913], [3.606, 5.449, 6.918], [3.996, 0.75, 6.402], [0.779, 4.584, 9.816], [9.139, 9.455, 5.287], [0.904, 4.906, 6.975], [5.801, 5.257, 4.634], [3.219, 3.211, 8.718], [0.95, 0.539, 5.417], [10.027, 5.717, 0.823], [0.635, 2.724, 2.468], [5.504, 2.946, 5.517], [1.219, 5.649, 4.237], [0.703, 2.245, 8.031], [0.106, 9.248, 8.054], [0.937, 1.801, 10.562], [6.712, 10.035, 9.95], [9.663, 6.599, 8.504], [4.921, 8.018, 8.48], [9.825, 6.873, 6.03], [9.147, 0.618, 8.828], [7.095, 7.31, 4.644], [3.495, 7.23, 4.349], [3.636, 9.125, 1.428], [4.497, 5.511, 9.882], [6.084, 10.063, 7.011], [1.889, 2.864, 5.649], [6.602, 4.321, 10.645], [1.223, 9.741, 10.278], [9.171, 2.294, 5.901]], "Sn": [[8.649, 7.095, 1.389], [2.905, 1.513, 9.785], [1.716, 9.046, 1.404], [7.42, 9.303, 4.33], [7.476, 10.546, 1.107], [7.84, 5.431, 4.166], [9.907, 2.362, 9.488], [2.753, 5.991, 2.801]]}}, "structure_relaxed_by_dft": {"cubic_cell_side_angstrom": 10.63, "positions_angstrom": {"Ga": [[2.75, 1.186, 5.098], [5.233, 3.792, 9.353], [5.27, 1.868, 1.101], [10.464, 1.224, 1.718], [0.041, 6.959, 4.398], [1.621, 3.902, 8.309], [0.291, 2.051, 6.24], [5.758, 5.812, 0.729], [5.301, 7.052, 3.903], [4.332, 9.962, 2.81], [7.42, 0.05, 8.248], [9.473, 8.201, 7.172], [8.342, 1.918, 4.281], [9.997, 9.756, 9.735], [7.583, 3.592, 1.435], [0.197, 6.454, 9.882], [7.736, 3.296, 7.138], [6.582, 8.23, 9.264], [2.481, 2.698, 2.347], [10.541, 10.183, 4.228], [0.4, 4.144, 1.066], [3.69, 6.551, 8.567], [9.7, 5.328, 7.184], [4.347, 9.733, 7.465], [5.174, 4.648, 6.313], [1.862, 8.996, 8.553], [2.174, 4.707, 5.542], [5.78, 1.14, 6.093], [2.619, 8.649, 5.068], [4.891, 3.428, 3.831]], "O": [[0.887, 8.553, 4.433], [9.312, 0.752, 3.265], [1.994, 7.189, 9.168], [6.924, 0.696, 4.619], [7.216, 1.828, 0.874], [3.306, 1.555, 1.118], [2.276, 4.419, 1.558], [9.397, 0.11, 0.635], [5.672, 0.266, 2.006], [8.076, 3.508, 3.364], [6.938, 7.218, 0.116], [8.251, 4.77, 6.029], [3.618, 1.98, 3.622], [4.695, 6.379, 2.18], [8.039, 8.806, 8.19], [5.517, 3.399, 2.143], [3.089, 10.16, 4.157], [9.42, 3.07, 0.715], [1.421, 7.145, 1.863], [9.885, 8.107, 0.107], [9.285, 6.61, 3.293], [6.167, 4.3, 7.795], [3.218, 10.378, 8.846], [9.056, 3.795, 8.328], [7.323, 5.617, 2.096], [3.415, 4.524, 4.103], [0.825, 10.399, 2.482], [7.913, 8.923, 2.326], [6.91, 1.698, 7.513], [4.989, 2.0, 9.884], [2.869, 8.681, 6.887], [5.46, 8.954, 3.894], [3.591, 5.439, 6.905], [3.991, 0.749, 6.413], [0.775, 4.57, 9.798], [9.105, 9.438, 5.34], [0.9, 4.911, 6.96], [5.783, 5.242, 4.604], [3.227, 3.199, 8.709], [0.941, 0.529, 5.423], [9.985, 5.697, 0.817], [0.641, 2.723, 2.498], [5.53, 2.942, 5.506], [1.209, 5.598, 4.202], [0.709, 2.238, 8.03], [0.111, 9.255, 8.001], [0.939, 1.807, 10.564], [6.691, 10.019, 9.94], [9.646, 6.632, 8.476], [4.926, 7.997, 8.447], [9.797, 6.843, 5.988], [9.132, 0.642, 8.803], [7.074, 7.298, 4.687], [3.471, 7.194, 4.345], [3.598, 9.093, 1.408], [4.478, 5.499, 9.875], [6.102, 10.01, 6.943], [1.893, 2.854, 5.656], [6.616, 4.314, 10.597], [1.22, 9.755, 10.237], [9.136, 2.284, 5.905]], "Sn": [[8.632, 7.089, 1.384], [2.903, 1.498, 9.777], [1.674, 9.009, 1.37], [7.384, 9.285, 4.356], [7.466, 10.516, 1.118], [7.824, 5.434, 4.162], [9.895, 2.377, 9.48], [2.748, 5.968, 2.784]]}}, "run_times": ["melt and quench on the learned potential PET-MAD-S 1.6 (with VASP's single points, to correct its pressure), 6 runs (99 to 102 atoms): 1,742 to 4,107 s each on 16 vCPUs (AMD EPYC, Intel Xeon).", "r²SCAN+rVV10 relaxation in VASP, 6 runs (99 to 102 atoms): 657 to 1,339 s each on 16 vCPUs (AMD EPYC, Intel Xeon).", "r²SCAN response to a field in VASP, 4 runs (99 to 102 atoms): 1,254 to 4,072 s each on 16 vCPUs (AMD EPYC, Intel Xeon).", "r²SCAN+rVV10 force constants in VASP, 4 runs (99 to 102 atoms): 1,275 to 2,146 s each on 16 vCPUs (AMD EPYC, Intel Xeon).", "r²SCAN+rVV10 elastic constants in VASP, 6 runs (99 to 102 atoms): 1,861 to 4,607 s each on 16 vCPUs (AMD EPYC, Intel Xeon).", "HSE06 levels in VASP, 4 runs (99 to 102 atoms): 264 to 393 s each on 16 vCPUs (AMD EPYC).", "r²SCAN optical spectrum in VASP, 4 runs (99 to 102 atoms): 1,389 to 3,119 s each on 16 vCPUs (AMD EPYC, Intel Xeon)."]}